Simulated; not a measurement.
{"formula": "GaSnF5", "space_group": "C2/c", "property": "band gap under pressure", "method": {"name": "r²SCAN, from cells of slightly less and more volume with the shape and atoms relaxed, at 0 K", "program": "dft", "known_error": "In our tests of r²SCAN on nine mostly stiff crystals without moments, the gap's dE/d ln V was on average 1.0 eV from the measured one and its dE/dP 7 meV per GPa, though a soft crystal's error per GPa can be many times that."}, "notes": ["The slopes leave out spin–orbit coupling, which can change them.", "The remaining notes are on the crystal's structure and ground state.", "The gap of a halide in r²SCAN is typically 25 to 35% too narrow, by our tests."], "caution": "Some of these results are doubtful; see the notes after them.", "structure": {"cell": {"a": 7.309, "b": 7.459, "c": 7.27, "beta": 98.74}, "sites": [["Ga", "4a", 0, 0, 0], ["Sn", "4e", 0, 0.547, 0.25], ["F", "4e", 0, 0.0852, 0.25], ["F", "8f", 0.082, 0.2308, 0.5953], ["F", "8f", 0.2461, 0.0678, 0.0111]], "relaxed_in": "r²SCAN", "starting_structure": "a calculated one from the Alexandria database"}, "values": {"gap_slope_with_pressure_meV_per_GPa": 110, "gap_slope_with_log_volume_eV": -2.98, "least_direct_gap_slope_with_log_volume_eV": -2.93, "hydrostatic_bulk_modulus_GPa": 27.2}, "ground_state": {"method": "r²SCAN", "program": "dft", "energy_above_hull_meV_per_atom": 20, "band_gap_eV": 4.24, "band_gap_with_spin_orbit_eV": 4.21, "magnetic_order": "none"}, "notes_on_the_results": {"notes": ["With 2% less and more volume (steps of 0.02 in ln V), and the shape and atoms relaxed, the pressure changes by +0.59 and −0.50 GPa, which is a bulk modulus of 27.2 GPa. Each 1% of volume changes a by 0.53%, b by 0.41% and c by 0.13%, and the angles too.", "The r²SCAN gap changes by +61 meV when squeezed and by −58 meV when stretched, so dE/d ln V is −2.98 eV and dE/dP is 109.6 meV per GPa.", "The least direct gap changes by +61 meV when squeezed and by −56 meV when stretched, so its dE/d ln V is −2.93 eV and its dE/dP is 107.5 meV per GPa.", "A small strain leads to a lower energy, so the structure may be unstable, and these results are for it with its symmetry kept.", "The remaining notes are on the crystal's structure and ground state.", "The crystal's relaxation moved far from the starting structure."]}, "run_times": {"this_property": ["r²SCAN relaxation in a fixed cell, 9 runs (14 atoms, 196 k-points): from 9 s (2 steps) to 18 s (5 steps) on 16 vCPUs (AMD EPYC), summing to 2.0 min.", "r²SCAN single point with band energies, 3 runs (14 atoms, bands at 52 k-points): from 15 s (60 k-points) to 16 s (50 k-points) on 4 vCPUs (AMD EPYC), summing to 46 s.", "Together these used 35 vCPU-minutes."]}}